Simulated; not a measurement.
{"formula": "Rh6Ga5", "space_group": "Immm", "property": "orbital make-up of the electronic states", "method": {"name": "r²SCAN, with Löwdin's projections of the states", "program": "our DFT code", "known_error": "In our tests on 61 crystals, our DFT code and VASP agreed within 0.05 eV on a centre and 1 point on a share nine times in ten, but another choice of orbitals often changes a share by 10 to 60% of itself, and typically moves a centre by 0.1 eV, or by 0.3 for an early metal's d and 0.7 for a metal's p."}, "notes": ["Our DFT code projects the states on free atoms' orbitals, made orthogonal by Löwdin's method, and our own script averages over energy, so counts and shares are approximate.", "A shell's centre is the mean energy of the middle 80% of its filled states, over all its element's atoms, and its marks are the means around their 10% and 90% points. Its count includes its share of the bonds, so a formally empty shell has one too.", "Energies are from the Fermi level, and states are counted down to −12 eV, or −17 for Ga 4s and Ga 4p. A shell may have gaps between its marks, so its centre is a mean and needn't be a level. Weight in a distant band can pull a mark far out, and the centre too.", "Densities of states are of both spins, and are converged to about 5%, except beside narrow peaks and in dips. Those at the Fermi level are averaged over about 0.1 eV, so beside a steep edge they take in its tail.", "The rest of the states lies in shells that aren't named, such as most elements' outer s, or in no orbital, as between the atoms. Most metals' empty p shells aren't projected on, so their neighbours' counts and shares take in part of that weight."], "structure": {"cell": {"a": 4.184, "b": 5.918, "c": 12.565}, "sites": [["Rh", "4g", 0, 0.2498, 0], ["Rh", "8l", 0, 0.25, 0.3325], ["Ga", "2b", 0, 0.5, 0.5], ["Ga", "4i", 0, 0, 0.1663], ["Ga", "4j", 0.5, 0, 0.339]], "relaxed_in": "r²SCAN", "starting_structure": "a calculated one from the Alexandria database"}, "values": {"filled_shells": {"Rh 4d": {"electrons_per_atom": 8.4, "centre_eV": -2.42, "lower_mark_eV": -4.9, "upper_mark_eV": -0.9}, "Ga 4s": {"electrons_per_atom": 1.0, "centre_eV": -7.47, "lower_mark_eV": -9.7, "upper_mark_eV": -3.6}, "Ga 4p": {"electrons_per_atom": 2.0, "centre_eV": -4.07, "lower_mark_eV": -8.0, "upper_mark_eV": -1.2}}, "states_at_the_fermi_level_per_eV_per_atom": 0.29, "mean_states_per_eV_per_atom_in_ranges_from_the_fermi_level": {"−1.5 to 0 eV": 1.03, "−0.3 to 0 eV": 0.33, "0 to 0.3 eV": 0.27, "0 to 1.5 eV": 0.28}, "shares_at_the_fermi_level_percent": {"Rh 4d": 74, "Ga 4p": 18, "Ga 4s": 3, "the rest": 5}, "states_at_the_fermi_level_per_eV_per_atom_of_its_element": {"Rh 4d": 0.39, "Ga 4s": 0.019, "Ga 4p": 0.12}}, "ground_state": {"method": "r²SCAN", "program": "our DFT code", "energy_above_hull_meV_per_atom": 8, "magnetic_order": "none"}, "notes_on_the_results": {"notes": ["Within 1.5 eV of the Fermi level the density of states, per eV and atom and averaged over about 0.1 eV, is highest (1.85) at −1.40 eV. It stays above half of that from −2.63 to −0.68 eV, which reaches beyond those 1.5 eV. Within 1.5 eV of the Fermi level it is lowest (0.16) at +0.65 eV."]}, "run_times": {"this_property": ["Our DFT code, r²SCAN single point with density of states (11 atoms, 9×9×9 k-mesh, 17×17×17 k-mesh for the density of states): 51 s on 16 vCPUs (AMD EPYC)."]}}